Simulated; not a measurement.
{"formula": "BaRuGe", "space_group": "P4/nmm", "property": "optical response and colour of a metal", "method": {"name": "r²SCAN+rVV10", "program": "dft", "known_error": "In our tests on 21 metals, its reflectance near 633 nm missed the measured one by 4 percentage points in the median, but by 19 to 28 in copper, TiN and AuAl₂, and in an earlier test by 38 in VN."}, "notes": ["The spectrum is that of independent particles, without local fields or spin–orbit coupling. The free electrons' damping isn't calculated, but taken as 0.1 eV. The transitions between bands are smeared by 0.1 eV, and their lifetimes, which would smooth peaks and dips, are left out.", "A reflectance is a flat surface's at normal incidence, and the colour is that of its mirror reflection in daylight. They and ε are means over polarisations. The film is free-standing and has that mean ε, and the sunlight is AM1.5G. The sphere is far smaller than the wavelength, and a value for a range is a mean over photon energy. The dip is the lowest clear local minimum from 390 to 750 nm, and its place is only rough.", "Local fields would change ε most for light polarised perpendicular to its layers.", "The lowest plasmon is taken as the first energy at which ε₁ rises through zero with an ε₂ under 2, or under 5 if that zero is sharp. The strongest peak of energy loss can lie far higher. Over 8 eV ε₁ often grazes zero, so the plasmon can be many eV wide, and another zero could have counted. Its energy hasn't been tested against measurement."], "structure": {"origin_choice": 2, "cell": {"a": 4.418, "c": 7.763}, "sites": [["Ba", "2c", 0.25, 0.25, 0.3092], ["Ru", "2a", 0.75, 0.25, 0], ["Ge", "2c", 0.25, 0.25, 0.8533]], "relaxed_in": "r²SCAN+rVV10", "starting_structure": "a calculated one from the Open Quantum Materials Database"}, "values": {"unscreened_plasma_energy_of_free_electrons_eV": 1.34, "least_unscreened_plasma_energy_over_polarisations_eV": 1.1, "polarisation_of_plasmon_and_onset": "across c", "lowest_plasmon_eV": 11.41, "interband_onset_eV": null, "reflectance_percent": {"450 nm": 37, "550 nm": 41, "633 nm": 41, "650 nm": 42}, "permittivity_at_633_nm": {"ε1": 3.9, "ε2": 12}, "dip_in_reflectance": {"wavelength_nm": 410, "reflectance_percent": 36}, "interband_ε2": {"0.5 eV": 6.1, "0.75 eV": 24, "1 eV": 38, "1.25 eV": 27, "1.5 eV": 17, "2 eV": 12, "3 eV": 9.7, "5 eV": 7.4}, "colour_CIELAB": {"L*": 70, "a*": -3, "b*": 2, "C*": 4}, "sunlight_absorbed_by_an_opaque_piece_percent": 53, "daylight_through_a_10_nm_film_percent": 34, "width_of_hyperbolic_range_eV": 0.0, "absorption_of_a_small_sphere_in_water_um2_per_um3": {"400 to 700 nm": 16, "700 to 1350 nm": 6.5}, "mean_interband_ε2_from_800_to_2500_nm": 25}, "ground_state": {"method": "r²SCAN+rVV10", "program": "dft", "energy_above_hull_meV_per_atom": 12, "magnetic_order": "none"}, "notes_on_the_results": {"notes": ["The free electrons' plasma energy is 1.34 eV (1.4 across c and 1.1 along c). The plasmon is given for light polarised across c, where the crystal conducts best. That polarisation's ε₁ first rises through zero at 0.23 eV, but with an ε₂ of 18 that is too damped to count as a plasmon. The lowest zero that is sharp, or has little loss, is the plasmon at 11.41 eV.", "Up to 8 eV, the mean ε₂ of the transitions between bands has local peaks of 38 at 1.0 eV and 8.3 at 4.8 eV. For light polarised across c, the ε₂ of the transitions between bands is already over 1 at 0.3 eV, the lowest energy that is looked at, so no onset is given. A clear window, in which it stays under 1 just above the plasmon, is looked for only where the plasmon lies under 5 eV.", "At 633 nm, depending on the polarisation, it reflects 42% across c and 39% along c, a contrast of 3 points.", "The absorption of a small sphere of it in water has no strong, clear peak between 0.5 and 5 eV, but rises to 57 μm² per μm³ by 5 eV. The sphere's plasmon needs ε₁ near −3.5 and a small ε₂.", "From 4.96 eV to 6.35 eV, ε₁ is negative for one polarisation and positive for another, and that is the widest of several such stretches. But to count as hyperbolic it has to be larger in size than ε₂ in both, and no such range is 0.05 eV wide. Within that stretch it comes nearest at 5.72 eV, where ε is 1.9 + 4.9i across c and −3.7 + 6.4i along c."]}, "run_times": {"this_property": ["r²SCAN+rVV10 single point with independent-particle optics (6 atoms, 384 k-points, 192-point k-mesh for the optics, 105 bands, k·p interpolation between the k-points): 46 s on 4 vCPUs (AMD EPYC)."]}}